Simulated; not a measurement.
{"film": "amorphous Ga₂O₃", "gas": "N₂", "method": "Plane-wave PAW DFT in VASP 6.6.1, at Γ, in fixed periodic cells with one neutral molecule or atom of the gas. The learned potential PET-MAD-S 1.6, with D3, proposed the sites and paths, and chose the optimiser's steps. Any structure here was then relaxed on r²SCAN+rVV10's own forces, with a cutoff of 400 eV and VASP's standard PAW datasets for most non-metals. Those settings also gave the vibrations, and leave multiple bonds such as N₂'s about 1% too long. Energies are single points at those structures, with more accurate datasets and a cutoff of 600 eV, in r²SCAN+rVV10, rev-vdW-DF2, PBE0-D3(BJ) and r²SCAN. The last lacks long-range dispersion, and any of them may prefer another site or path than the first's. Spin is assumed to be absent. Energies have no zero-point or thermal term, unless they say so.", "cells": "The film is modelled by 6 periodic cells, with no surface, which were chosen from 8 for a low energy and a wide gap. First the learned potential PET-MAD-S 1.6 quenched them from the melt at a median of about 50 K/ps, with springs to keep hot anions from pairing. r²SCAN, in an earlier build of our DFT code, then aged each by keeping whichever of over 100 local disturbances lowered it, and r²SCAN+rVV10 relaxed it to zero stress. This case tried 5 of them, with their atoms relaxed again in VASP.", "check_against_measurements": "This case has no verdict of its own. r²SCAN+rVV10's medians, with zero-point energy, were compared with measurements by marks that were set beforehand. Plain, melt-quenched amorphous SiO₂ passes, against silica glass. For He, Ne, H₂, O₂, Ar and N₂ the barriers to diffusion are off by 0.11 eV (14%) on average, and the permeabilities, at 200 to 1,000 °C, by a factor of 5. With Kr too, the permeabilities' activation energies are off by 0.16 eV (19%). Ar's barriers are too high, and O₂'s and N₂'s too low. SiO₂ of ordinary density that was built by bond switching is too open: its permeabilities are about 30 times too high, and their activation energies just miss their mark of 25%. A looser set of four barriers to diffusion, whose real films may differ from these cells, is off by 44%, and misses its mark of 35%. He's in amorphous ZrSiO₄ is within 1%, and water's is too low by under 10% in SiO₂ and by about a quarter in porous SiCOH, but H₂'s in hydrogenated carbon is six times too high. Against membranes that probably have pores or defects, with no mark, the activation energies of He and H₂ in SiC:H are six to eight times too high, and in the most methylated SiCOH, He's is about 20% too high and CO₂'s a third of the measured one. So a deposited film may pass a gas far more easily than these cells do.", "known_errors": "These are of the barrier to permeation in r²SCAN+rVV10, with percentages of the values' mean size. A case's cells scatter by 0.42 eV (37%) on average, as a standard deviation, so a median of five is itself rough. In cells of 22 films, nearly all of light elements, eight k-points or single points in a second code (our DFT code) each moved it by under 0.01 eV (under 1%) on average. Relaxing at the final settings moved it by 0.02 eV (1%), mostly through one cell that fell by a fifth. In the learned potential, eight copies of the cell with one molecule lowered it by 0.04 eV (3%) on average, and by up to 0.12 eV, in the 20 that converged. A harder search from another seed gave the same value, to 0.03 eV, in 24 of 28 cells, a lower one in two, a higher one in one, and no path in one. ", "film_alone": {"atoms_in_a_cell": {"Ga": 42, "O": 63}, "density_g_per_cm3": 5.38, "median_gap_at_Γ_eV": {"r²SCAN+rVV10": 2.44, "rev-vdW-DF2": 1.9, "PBE0-D3(BJ)": 4.38, "r²SCAN": 2.48}}, "definitions": "A cell's path is the lowest that was found on which the gas can go on without end, in any one direction, through the periodic film. A window is a narrow place between two voids, and a top is a maximum of the energy along a path. The barrier to permeation is the highest top's energy minus the free gas's, and is negative where the whole path lies below that. The barrier to diffusion is that top's energy minus the cell's lowest site's, for a gas that has come to equilibrium among the sites. The gas has to stay whole, with no new covalent bond, though it may bind to a metal's ion, and H₂O, NH₃, HF and H₂ to any cation. Nothing here includes pinholes, cracks, grain boundaries, pores wider than a cell or transport after a reaction, any of which can carry far more in a real film. The potential searched the windows, dropping any hop in which the gas reacts, and it alone shows that a path joins up. DFT converged those of its tops that could be the highest, and their rivals, and then relaxed to both sides of the highest. A ring is a loop of the film's bonds at that top. The gas is followed in straight lines from the top to the minima on both sides, and may cross the smallest ring well before or after the top, which counts only if that ring is still whole. A larger ring is also named if one was found around the gas at the top. A top's lowest vibration is taken for the one along the path, and is left out. The gas's vibrations are harmonic, with the film held. One whose force constant is negative or under 0.05 eV/Å² is listed as soft, and is raised to that wherever it's used. The film's strain energy is that of its atoms as they stand, with the gas taken away, minus the relaxed film's. Two of the film's atoms count as bonded up to 0.33 Å beyond their covalent radii's sum, but not a metal to a metal, Si or Ge, nor two cations that only share an edge. A bond is listed as broken or made only if their distance also changes by more than 0.5 Å.", "cells_with_a_value": 5, "doubts": ["Some of these results are doubtful; see the notes after them."], "median_barrier_to_permeation_eV": {"r²SCAN+rVV10": 4.03, "rev-vdW-DF2": 4.18, "PBE0-D3(BJ)": 4.47, "r²SCAN": 4.45}, "methods_with_dispersion_agree_on_that": {"on_the_sign": true, "spread_eV": 0.44, "as_a_percent_of_r²SCAN+rVV10's": 11}, "median_barrier_to_diffusion_eV": {"r²SCAN+rVV10": 3.54, "rev-vdW-DF2": 3.34, "PBE0-D3(BJ)": 3.73, "r²SCAN": 3.55}, "r²SCAN+rVV10's_medians_with_the_gas's_zero-point_energy_eV": {"permeation": 4.09, "diffusion": 3.55}, "rough_permeability": {"about": "By transition-state theory at each cell's highest top alone: (kT/h) × (q_top/q_gas) × exp(−E/kT) × L²/(3V) ÷ RT. E is the barrier to permeation with no zero-point energy, L the path's repeat and V the cell's volume. q_top is the partition function of the gas's vibrations there, less the lowest, and q_gas the free ideal gas's in a unit volume, both from the bottoms of their wells. Every method takes r²SCAN+rVV10's vibrations. For a dilute gas, the flux through a film is this times the difference in pressure, divided by the thickness. It leaves out other paths and tops, tunnelling, the film's own motion and any change in the film on heating. It's therefore uncertain by a power of ten at best, and by many where the barrier is high, the film is cold or the cells differ.", "median_log10_of_mol_per_m_s_Pa": {"25 °C": {"r²SCAN+rVV10": -84.6, "rev-vdW-DF2": -87.3, "PBE0-D3(BJ)": -92.0, "r²SCAN": -91.8}, "200 °C": {"r²SCAN+rVV10": -59.0, "rev-vdW-DF2": -60.9, "PBE0-D3(BJ)": -63.8, "r²SCAN": -63.6}, "400 °C": {"r²SCAN+rVV10": -46.1, "rev-vdW-DF2": -47.4, "PBE0-D3(BJ)": -49.4, "r²SCAN": -49.3}}, "r²SCAN+rVV10's_in_each_cell": {"25 °C": [-84.6, -90.0, -81.5, -98.2, -74.3], "200 °C": [-59.0, -62.6, -57.2, -67.6, -52.6], "400 °C": [-46.1, -48.7, -44.8, -52.1, -41.5]}}, "by_cell": {"cell 1": {"search": "The potential tried 73 windows and relaxed 135 hops among 86 sites, in 71,591 force calls. The path repeats after 10.5 Å. DFT was run at 3 of its 16 tops, and at 4 of rival paths.", "highest_top": {"energy_above_the_free_gas_eV": {"r²SCAN+rVV10": 4.03, "rev-vdW-DF2": 3.77, "PBE0-D3(BJ)": 4.47, "r²SCAN": 4.45}, "r²SCAN+rVV10": {"it_is": "a converged saddle", "zero-point_energy_above_the_free_gas's_eV": 0.06, "gas's_wavenumbers_per_cm": [190, 240, 320, 380, 2380], "gas's_bonds_Å": [1.119], "nearest_contacts_Å": "N···O 2.30, N···Ga 2.31, N···Ga 2.41, N···O 2.43, N···O 2.61, N···O 2.61", "gas's_Bader_charge": -0.16, "from_its_centre_to_the_untouched_film's_nearest_atom_Å": 1.78, "film's_largest_move_Å": "O 1.25", "film's_strain_energy_eV": 2.17, "part_of_that_which_stays_once_the_film_is_relaxed_without_the_gas_eV": 0.84, "film's_bonds_changed": {"broken": {"Ga–O": 4}, "made": {"Ga–O": 3}}, "gas's_atoms_from_its_centre_Å": "N 0.47 -0.21 0.22; N -0.47 0.21 -0.22", "film's_atoms_within_4_Å_of_that_centre": "O 0.71 1.81 -1.40; O -1.06 -1.73 1.35; Ga -0.15 0.38 -2.50; Ga 2.24 1.30 -0.38; O -0.58 -1.79 -1.88; Ga -1.58 -2.17 -0.35; Ga -1.51 -0.14 2.28; O 1.61 1.83 1.38; O -1.96 1.52 1.49; O 1.52 -0.43 -2.57; O -0.06 0.74 2.99; O -2.96 -0.92 -0.34; O 1.66 -1.56 2.13; Ga -0.33 2.48 1.95; Ga 1.72 0.30 2.66; Ga 1.27 -2.36 -1.98; O 3.35 -0.13 0.17; Ga -0.60 3.15 -1.24; Ga 0.23 -2.71 2.33; O -2.04 0.00 -3.01; O 1.09 -3.46 -0.45; O -2.07 2.39 -2.03; O -0.77 3.68 0.55"}}, "barrier_to_diffusion_eV": {"r²SCAN+rVV10": 3.86, "rev-vdW-DF2": 3.42, "PBE0-D3(BJ)": 4.22, "r²SCAN": 3.93}, "the_step_across_that_top_in_r²SCAN+rVV10": {"gas's_move_Å": 3.5, "film's_largest_move_Å": 0.9, "smallest_ring_found_that_the_gas_passes_through": "Ga₆O₆", "top_above_the_minima_on_its_two_sides,_at_the_relaxations'_settings_eV": [0.58, 0.66]}}, "cell 2": {"search": "The potential tried 70 windows and relaxed 136 hops among 93 sites, in 73,045 force calls. The path repeats after 10.8 Å. DFT was run at 1 of its 11 tops, and at 1 of rival paths.", "highest_top": {"energy_above_the_free_gas_eV": {"r²SCAN+rVV10": 4.32, "rev-vdW-DF2": 4.36, "PBE0-D3(BJ)": 4.62, "r²SCAN": 4.7}, "r²SCAN+rVV10": {"it_is": "a converged saddle", "zero-point_energy_above_the_free_gas's_eV": 0.08, "gas's_wavenumbers_per_cm": [270, 350, 390, 420, 2340], "gas's_bonds_Å": [1.122], "nearest_contacts_Å": "N···O 2.17, N···Ga 2.27, N···O 2.35, N···O 2.42, N···O 2.42, N···Ga 2.48", "gas's_Bader_charge": -0.21, "from_its_centre_to_the_untouched_film's_nearest_atom_Å": 1.68, "film's_largest_move_Å": "O 0.67", "film's_strain_energy_eV": 1.66, "film's_bonds_changed": "none", "gas's_atoms_from_its_centre_Å": "N 0.13 0.54 0.09; N -0.13 -0.54 -0.09", "film's_atoms_within_4_Å_of_that_centre": "O -1.47 1.48 -1.04; O 2.29 -0.22 -0.41; Ga -2.27 0.87 0.64; Ga 1.39 -1.40 -1.56; O 0.40 -1.23 2.16; Ga 2.10 -0.67 1.51; O -2.33 -1.05 0.77; O -0.23 -0.94 -2.55; O -1.27 1.46 2.05; Ga -1.02 -2.22 1.56; Ga -1.69 0.19 -2.40; Ga 2.44 1.63 -0.71; Ga -0.10 0.37 3.12; O 1.30 2.36 -1.93; O 1.63 0.83 2.77; O 2.01 2.58 0.79; O 1.22 -3.13 -1.00; Ga -0.74 3.20 -1.50; O 2.84 -2.30 1.04; O -3.33 -0.49 -1.98; O -0.93 -3.78 0.55; Ga -3.61 -1.59 -0.54"}}, "barrier_to_diffusion_eV": {"r²SCAN+rVV10": 3.54, "rev-vdW-DF2": 3.34, "PBE0-D3(BJ)": 3.73, "r²SCAN": 3.55}, "the_step_across_that_top_in_r²SCAN+rVV10": {"gas's_move_Å": 4.9, "film's_largest_move_Å": 1.5, "smallest_ring_found_that_the_gas_passes_through": "Ga₅O₅", "top_above_the_minima_on_its_two_sides,_at_the_relaxations'_settings_eV": [1.25, 1.46]}}, "cell 3": {"search": "The potential tried 70 windows and relaxed 125 hops among 77 sites, in 77,474 force calls. The path repeats after 10.8 Å. DFT was run at 1 of its 6 tops, and at 3 of rival paths.", "highest_top": {"energy_above_the_free_gas_eV": {"r²SCAN+rVV10": 3.83, "rev-vdW-DF2": 4.18, "PBE0-D3(BJ)": 3.97, "r²SCAN": 4.17}, "r²SCAN+rVV10": {"it_is": "a converged saddle", "zero-point_energy_above_the_free_gas's_eV": 0.07, "gas's_wavenumbers_per_cm": [210, 310, 340, 410, 2360], "gas's_bonds_Å": [1.12], "nearest_contacts_Å": "N···Ga 2.26, N···O 2.33, N···Ga 2.40, N···O 2.42, N···O 2.43, N···Ga 2.50", "gas's_Bader_charge": -0.16, "from_its_centre_to_the_untouched_film's_nearest_atom_Å": 1.44, "film's_largest_move_Å": "O 1.45", "film's_strain_energy_eV": 1.79, "film's_bonds_changed": {"broken": {"Ga–O": 5}, "made": {"Ga–O": 4}}, "gas's_atoms_from_its_centre_Å": "N -0.37 -0.40 0.12; N 0.37 0.40 -0.12", "film's_atoms_within_4_Å_of_that_centre": "O 2.10 -0.84 0.82; O -0.09 1.21 2.12; Ga 0.57 -1.17 -2.07; Ga -2.39 -0.16 -0.86; O -1.03 -0.22 -2.32; O -1.93 1.70 -0.17; Ga 1.75 0.69 1.82; O 0.25 -2.56 -0.78; Ga -1.91 1.29 1.64; O 2.18 -0.29 -1.89; O -2.76 -0.26 1.12; Ga -0.80 3.16 -0.41; Ga 1.66 -2.86 0.54; O 1.07 3.24 -0.65; O -2.73 -2.04 -0.99; Ga 3.49 -0.82 -0.52; Ga -1.47 -3.42 -0.87; O 2.83 -2.62 -0.91; O 3.56 1.15 1.41"}}, "barrier_to_diffusion_eV": {"r²SCAN+rVV10": 2.96, "rev-vdW-DF2": 3.0, "PBE0-D3(BJ)": 2.96, "r²SCAN": 2.93}, "the_step_across_that_top_in_r²SCAN+rVV10": {"gas's_move_Å": 4.4, "film's_largest_move_Å": 0.9, "smallest_ring_found_that_the_gas_passes_through": "Ga₅O₅", "top_above_the_minima_on_its_two_sides,_at_the_relaxations'_settings_eV": [1.72, 1.83]}}, "cell 4": {"search": "The potential tried 70 windows and relaxed 170 hops among 98 sites, in 73,652 force calls. The path repeats after 10.6 Å. DFT was run at 3 of its 24 tops, and at 1 of rival paths.", "highest_top": {"energy_above_the_free_gas_eV": {"r²SCAN+rVV10": 4.84, "rev-vdW-DF2": 5.07, "PBE0-D3(BJ)": 4.95, "r²SCAN": 5.21}, "r²SCAN+rVV10": {"it_is": "a converged saddle", "zero-point_energy_above_the_free_gas's_eV": 0.06, "gas's_wavenumbers_per_cm": [180, 240, 270, 420, 2380], "gas's_bonds_Å": [1.119], "nearest_contacts_Å": "N···O 2.31, N···Ga 2.39, N···O 2.42, N···O 2.48, N···Ga 2.49, N···Ga 2.55", "gas's_Bader_charge": -0.14, "from_its_centre_to_the_untouched_film's_nearest_atom_Å": 1.16, "film's_largest_move_Å": "O 1.26", "film's_strain_energy_eV": 2.77, "film's_bonds_changed": {"broken": {"Ga–O": 3}}, "gas's_atoms_from_its_centre_Å": "N -0.18 -0.39 -0.36; N 0.18 0.39 0.36", "film's_atoms_within_4_Å_of_that_centre": "O -1.92 1.23 -0.16; Ga 2.19 -0.58 -0.64; O 1.58 -1.53 1.03; O -1.84 -1.32 1.14; Ga -0.11 -2.13 1.51; Ga -1.18 1.42 -1.88; O 1.67 0.67 -1.95; O -0.16 2.74 -1.03; O 2.84 0.89 0.45; Ga 1.83 1.61 1.77; O 1.50 -2.02 -1.67; O -1.06 -0.18 -2.86; Ga -2.75 0.53 1.34; Ga -1.14 2.83 0.61; Ga 0.16 -1.58 -2.87; O 0.34 2.76 1.78; O 1.74 0.27 3.04; O -0.28 -1.71 3.33; O -0.56 -3.77 0.85; Ga 2.86 -1.22 2.47"}}, "barrier_to_diffusion_eV": {"r²SCAN+rVV10": 3.9, "rev-vdW-DF2": 3.95, "PBE0-D3(BJ)": 3.88, "r²SCAN": 3.88}, "the_step_across_that_top_in_r²SCAN+rVV10": {"gas's_move_Å": 5.8, "film's_largest_move_Å": 0.6, "smallest_ring_found_that_the_gas_passes_through": "Ga₅O₅", "larger_ring_found_around_the_gas_at_the_top": "Ga₆O₆", "top_above_the_minima_on_its_two_sides,_at_the_relaxations'_settings_eV": [2.64, 3.93]}}, "cell 5": {"search": "The potential tried 72 windows and relaxed 93 hops among 51 sites, in 57,123 force calls. The path repeats after 10.9 Å. DFT was run at 4 of its 9 tops, and at 6 of rival paths. It found a dip beside the highest, and so searched on beyond that.", "highest_top": {"energy_above_the_free_gas_eV": {"r²SCAN+rVV10": 3.42, "rev-vdW-DF2": 3.61, "PBE0-D3(BJ)": 3.62, "r²SCAN": 3.81}, "r²SCAN+rVV10": {"it_is": "a converged saddle", "zero-point_energy_above_the_free_gas's_eV": 0.07, "gas's_wavenumbers_per_cm": [180, 220, 350, 420, 2400], "gas's_bonds_Å": [1.118], "nearest_contacts_Å": "N···O 2.26, N···Ga 2.32, N···O 2.38, N···O 2.48, N···O 2.54, N···O 2.59", "gas's_Bader_charge": -0.16, "from_its_centre_to_the_untouched_film's_nearest_atom_Å": 1.81, "film's_largest_move_Å": "O 0.78", "film's_strain_energy_eV": 2.02, "film's_bonds_changed": {"broken": {"Ga–O": 2}, "made": {"Ga–O": 4}}, "gas's_atoms_from_its_centre_Å": "N 0.32 0.29 -0.35; N -0.32 -0.29 0.35", "film's_atoms_within_4_Å_of_that_centre": "O 1.40 1.56 1.17; Ga -0.23 -2.52 -0.23; O -0.08 -0.01 -2.68; O -1.81 -1.85 -0.88; O 1.11 -2.25 1.09; O -1.94 1.02 1.90; O -2.46 0.82 -1.36; Ga -1.77 -0.69 -2.24; Ga 0.12 1.20 2.75; Ga 1.07 2.85 -0.13; O 0.96 -2.38 -1.72; Ga -3.03 0.73 0.39; Ga 3.05 0.74 0.83; O 0.17 -0.65 3.19; O 1.51 2.39 -1.88; Ga 0.33 1.70 -3.09; Ga 1.40 -1.12 -3.08; O 3.52 -0.77 -0.26; O -1.25 -2.82 1.95; O -0.56 3.54 -0.76; Ga 2.94 -2.01 1.00; Ga -2.08 2.66 -1.56; O -0.21 3.04 2.33; O 3.08 -0.53 2.32; Ga 0.43 -2.68 2.81"}}, "barrier_to_diffusion_eV": {"r²SCAN+rVV10": 2.54, "rev-vdW-DF2": 2.39, "PBE0-D3(BJ)": 2.69, "r²SCAN": 2.56}, "the_step_across_that_top_in_r²SCAN+rVV10": {"gas's_move_Å": 0.8, "film's_largest_move_Å": 0.7, "top_above_the_minima_on_its_two_sides,_at_the_relaxations'_settings_eV": [0.46, 1.06]}}}, "notes_on_the_results": {"doubts": ["The gas broke up or bonded to the film in r²SCAN+rVV10's runs at 1 of 37 sites and tops. Those runs are left out. Many starts force it into tight places, so that share isn't a likelihood. Such a reaction could hold it more tightly, or carry it through in another form. A path also has to go round any hop in which it reacts, which can make the barrier far higher.", "In cell 1, r²SCAN+rVV10 confirmed no saddle at 1 of the path's tops, and slid well aside and below the proposal there, so the value may be too low.", "The search in cell 1 stopped at its limit, so a lower path is more likely to have been missed there.", "The search in cell 2 stopped at its limit, so a lower path is more likely to have been missed there.", "The search in cell 3 stopped at its limit, so a lower path is more likely to have been missed there.", "The search in cell 4 stopped at its limit, so a lower path is more likely to have been missed there.", "In r²SCAN+rVV10 the gas stops in a dip beside cell 5's highest top, and the top beyond that dip wasn't found, so the value is only a lower bound for that path."]}, "run_times": ["r²SCAN+rVV10 relaxation and vibrations of the free gas, in VASP (2 atoms): 443 s on 16 vCPUs (Intel Xeon).", "single points in r²SCAN+rVV10, then rev-vdW-DF2, then r²SCAN, then PBE0-D3(BJ), in VASP, 16 runs (2 to 107 atoms): 156 to 6,705 s each on 16 vCPUs (AMD EPYC, Intel Xeon).", "r²SCAN+rVV10 relaxation of the film alone, in VASP, 14 runs (105 atoms): 362 to 3,543 s each on 16 vCPUs (AMD EPYC, Intel Xeon).", "the search for sites and paths with the learned potential PET-MAD-S 1.6, 5 runs (107 atoms): 10,016 to 12,036 s each on 16 vCPUs (AMD EPYC).", "r²SCAN+rVV10 relaxation of the gas at a site, in VASP, 10 runs (107 atoms): 447 to 876 s each on 16 vCPUs (AMD EPYC, Intel Xeon).", "r²SCAN+rVV10 search for the saddle at a top, in VASP, 28 runs (107 atoms): 601 to 3,570 s each on 16 vCPUs (AMD EPYC, Intel Xeon).", "r²SCAN+rVV10 relaxations from both sides of the highest top, in VASP, 5 runs (107 atoms): 2,918 to 5,725 s each on 16 vCPUs (AMD EPYC, Intel Xeon).", "single points in r²SCAN+rVV10, in VASP, 10 runs (105 atoms): 522 to 1,368 s each on 16 vCPUs (AMD EPYC).", "r²SCAN+rVV10 vibrations of the gas in the held film, in VASP, 10 runs (107 atoms): 1,238 to 3,296 s each on 16 vCPUs (AMD EPYC, Intel Xeon)."]}